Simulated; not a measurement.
{"formula": "GdZnGa", "space_group": "P6_3/mmc", "property": "optical response and colour of a metal", "method": {"name": "r²SCAN", "program": "dft", "known_error": "In our tests on 21 metals, its reflectance near 633 nm missed the measured one by 4 percentage points in the median, but by 19 to 28 in copper, TiN and AuAl₂, and in an earlier test by 38 in VN."}, "notes": ["The spectrum is that of independent particles, without local fields or spin–orbit coupling. The free electrons' damping isn't calculated, but taken as 0.1 eV. The transitions between bands are smeared by 0.1 eV, and their lifetimes, which would smooth peaks and dips, are left out.", "A reflectance is a flat surface's at normal incidence, and the colour is that of its mirror reflection in daylight. They and ε are means over polarisations. The film is free-standing and has that mean ε, and the sunlight is AM1.5G. The sphere is far smaller than the wavelength, and a value for a range is a mean over photon energy.", "These are the figures of the magnetic order that is given, and can change much with that order. The plasma energy and colour can be far off if the moments are false. r²SCAN misplaces the f levels of Gd, so the transitions from or to them are unreliable.", "The lowest plasmon is taken as the first energy at which ε₁ rises through zero with an ε₂ under 2, or under 5 if that zero is sharp. The strongest peak of energy loss can lie far higher. Over 8 eV ε₁ often grazes zero, so the plasmon can be many eV wide, and another zero could have counted. Its energy hasn't been tested against measurement.", "The remaining notes are on the crystal's structure and ground state.", "A real form can lie above another if it is made at high pressure or temperature. DFT can also misrank two forms, as r²SCAN puts rutile above anatase, and hcp Co above bcc.", "r²SCAN can choose the wrong magnetic order in a metal."], "caution": "The crystal's structure or ground state is in some doubt; see the notes after the results.", "structure": {"cell": {"a": 4.406, "c": 7.296}, "sites": [["Gd", "2a", 0, 0, 0], ["Zn", "2c", "1/3", "2/3", 0.25], ["Ga", "2d", "1/3", "2/3", 0.75]], "relaxed_in": "r²SCAN", "starting_structure": "a calculated one from the Materials Project"}, "values": {"unscreened_plasma_energy_of_free_electrons_eV": 4.11, "least_unscreened_plasma_energy_over_polarisations_eV": 3.75, "polarisation_of_plasmon_and_onset": "along c", "lowest_plasmon_eV": 13.96, "interband_onset_eV": null, "reflectance_percent": {"450 nm": 44, "550 nm": 46, "633 nm": 52, "650 nm": 53}, "permittivity_at_633_nm": {"ε1": -1.7, "ε2": 16}, "interband_ε2": {"0.5 eV": 35, "0.75 eV": 27, "1 eV": 23, "1.25 eV": 25, "1.5 eV": 22, "2 eV": 15, "3 eV": 12, "5 eV": 11}, "plasmonic_quality_−ε1/ε2_at_633_nm": 0.11, "colour_CIELAB": {"L*": 74, "a*": 4, "b*": 3, "C*": 5}, "sunlight_absorbed_by_an_opaque_piece_percent": 47, "daylight_through_a_10_nm_film_percent": 32, "width_of_hyperbolic_range_eV": 0.0, "absorption_of_a_small_sphere_in_water_um2_per_um3": {"400 to 700 nm": 17, "700 to 1350 nm": 5.6}, "mean_interband_ε2_from_800_to_2500_nm": 26}, "ground_state": {"method": "r²SCAN", "program": "dft", "energy_above_hull_meV_per_atom": 19, "magnetic_order": "ferromagnetic"}, "notes_on_the_results": {"notes": ["The free electrons' plasma energy is 4.11 eV (3.7 across c and 4.8 along c). The plasmon is given for light polarised along c, where the crystal conducts best. That polarisation's ε₁ first rises through zero at 2.39 eV, but with an ε₂ of 13 that is too damped to count as a plasmon. The lowest zero that is sharp, or has little loss, is the plasmon at 13.96 eV.", "Up to 8 eV, the mean ε₂ of the transitions between bands has a local peak of 38 at 0.6 eV. For light polarised along c, the ε₂ of the transitions between bands is already over 1 at 0.3 eV, the lowest energy that is looked at, so no onset is given. A clear window, in which it stays under 1 just above the plasmon, is looked for only where the plasmon lies under 5 eV.", "The absorption of a small sphere of it in water has no strong, clear peak between 0.5 and 5 eV, but rises to 57 μm² per μm³ by 5 eV. The sphere's plasmon needs ε₁ near −3.5 and a small ε₂.", "From 2.80 eV to 4.65 eV, ε₁ is negative for one polarisation and positive for another, and that is the widest of several such stretches. But to count as hyperbolic it has to be larger in size than ε₂ in both, and no such range is 0.05 eV wide. Within that stretch it comes nearest at 4.08 eV, where ε is 3.1 + 14i across c and −2.4 + 11i along c.", "The remaining notes are on the crystal's structure and ground state.", "The crystal lies 19 meV per atom above another structure of this formula, one built by analogy with a form of ErZnGa, in space group P6_3mc."]}, "run_times": {"this_property": ["r²SCAN single point with independent-particle optics (6 atoms, 1,008 k-points, 60 empty bands, spin-polarised): 22 min on 4 vCPUs (AMD EPYC)."]}}